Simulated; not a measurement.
{"material": "amorphous Si₅₃Mg₄₇ oxide", "family": "silicate, aluminate and oxynitride glasses", "design": {"Al": 0, "Mg": 47, "Sr": 0, "La": 0, "Y": 0, "Sc": 0, "Ta": 0, "Ti": 0, "nitrogen": 0}, "nominal_atomic_percent": {"Si": 20.95, "Mg": 18.58, "O": 60.47}, "method": "A learned potential (a NEP fitted to r²SCAN) cooled 16 melts of about 401 atoms from 3918 K at 7 K/ps in LAMMPS. Anions were kept from pairing in the melts, and any percentage of N in the name is of the anions. The densities and neighbours are the potential's, at 300 K, over the 16 that stayed amorphous. The mean coordination counts the anions around a cation, which lie within 2.7 Å of Mg and 2.1 Å of Si. The neighbours are counted in the same way. The rest are means over small cells, which the potential quenched faster. r²SCAN in the DFT code relaxed the atoms without spin, in a cell whose volume the potential had set, and HSE06 was run on the result. A gap lies between a cell's highest filled and lowest empty levels at Γ, so tail and defect states count. The formation energy is from the elements' crystals and O₂ and N₂ molecules, with no correction. The quench is many orders of magnitude faster than any real melt's, and the glass has no hydrogen or pores, so a deposited film may be denser or lighter. This composition may crystallise or unmix when it is really melted.", "check_against_measurements": {"summary": "This method's density was compared with 56 measurements on bulk silicate, aluminate and oxynitride glasses, of which 23 were new after the potential's last refit. It was 4% low on average and 11% low at worst, in the only glass with Ta, and a change between two glasses was off by 3.7% (root mean square). Only one glass had Ti, and every one with nitrogen also had Mg, Sr, Sc, Y or La. The number density is the same quantity over the known mean mass, so it has the same errors. No deposited film was compared, and nor was any gap, formation energy or coordination number.", "properties": {"density": {"bar": "met", "least_change_taken_as_resolved": "8%"}, "number density": {"bar": "met", "least_change_taken_as_resolved": "8%"}}}, "density_g_per_cm3": {"mean": 2.586, "standard_error": 0.007}, "atoms_per_nm3": {"mean": 77.568, "standard_error": 0.217}, "mean_coordination": {"mean": 4.363, "standard_error": 0.01}, "formation_energy_ev_per_atom": {"mean": -2.921, "standard_error": 0.004}, "r2scan_gap_ev": {"mean": 4.309, "standard_error": 0.11}, "hse06_gap_ev": {"mean": 5.421, "standard_error": 0.108}, "each_glass_density_g_per_cm3": [2.588, 2.592, 2.536, 2.588, 2.606, 2.572, 2.532, 2.572, 2.582, 2.594, 2.638, 2.623, 2.552, 2.597, 2.615, 2.58], "neighbours": {"Mg": {"O": {"number": 4.768, "distance_angstrom": 2.083}}, "Si": {"O": {"number": 4.003, "distance_angstrom": 1.633}}}, "small_cells": {"asked": 6, "relaxed": 6, "with_hse06": 6, "whose_relaxation_ended_early": 0, "with_crystalline_order": 0}, "run_times": ["a learned potential's quench at 7 K/ps in LAMMPS, 4 melts to a run, 4 runs (400 to 402 atoms): 4,731 to 4,855 s each on 4 vCPUs (AMD EPYC).", "a learned potential's quench of 6 small cells in LAMMPS (81 atoms): 302 s on 4 vCPUs (AMD EPYC).", "r²SCAN relaxation, 6 runs (81 atoms): 20 to 40 s each on 16 vCPUs (AMD EPYC, Intel Xeon).", "r²SCAN single point, 6 runs (81 atoms): 5 to 10 s each on 16 vCPUs (AMD EPYC, Intel Xeon).", "HSE06 single point, 6 runs (81 atoms): 14 to 34 s each on 16 vCPUs (AMD EPYC, Intel Xeon)."]}